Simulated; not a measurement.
{"formula": "KBS4O12Cl4", "space_group": "Cc", "property": "electronic permittivity and Born charges", "method": {"name": "HSE06 perturbation theory, with the ions held, on the structure from r²SCAN", "program": "dft", "known_error": "In our tests of HSE06 on 19 crystals without moments, the electronic permittivity was typically 2% from the measured one, and at worst 35% too low."}, "notes": ["The indices and the reflectance, at normal incidence, hold well below the gap and above the vibrations, and the polarisability is by Clausius and Mossotti's relation. A single permittivity is a mean over directions, and the single index and the reflectance follow from the mean electronic permittivity. The principal indices are listed lowest first, and the birefringence is their spread.", "Tensors have x along a and y in the plane of a and b, and a Born tensor is that of the atom at its site's listed position, with a row for each direction of the field. An element's sites are numbered in the structure's order.", "The structure's stability wasn't tested in HSE06.", "The remaining notes are on the crystal's structure and ground state.", "The gap in r²SCAN is typically 20 to 30% too narrow, by our tests."], "structure": {"cell": {"a": 8.198, "b": 20.375, "c": 10.547, "beta": 108.9}, "sites": [["K", "4a", 0.0039, 0.0834, 0.0042], ["B", "4a", 0.0678, 0.3792, 0.9044], ["S", "4a", 0.1638, 0.3514, 0.6902], ["S", "4a", 0.3415, 0.0204, 0.3581], ["S", "4a", 0.3576, 0.4082, 0.1045], ["S", "4a", 0.4071, 0.2242, 0.4675], ["Cl", "4a", 0.0695, 0.1461, 0.6269], ["Cl", "4a", 0.1645, 0.246, 0.3521], ["Cl", "4a", 0.4298, 0.1751, 0.0608], ["Cl", "4a", 0.4723, 0.0465, 0.7881], ["O", "4a", 0.1126, 0.3986, 0.7859], ["O", "4a", 0.2183, 0.3608, 0.0199], ["O", "4a", 0.235, 0.0565, 0.2457], ["O", "4a", 0.2439, 0.2936, 0.7576], ["O", "4a", 0.2652, 0.0136, 0.9428], ["O", "4a", 0.2453, 0.39, 0.6153], ["O", "4a", 0.3407, 0.4155, 0.2343], ["O", "4a", 0.3687, 0.4652, 0.029], ["O", "4a", 0.4004, 0.1895, 0.5829], ["O", "4a", 0.4555, 0.1782, 0.3689], ["O", "4a", 0.4866, 0.064, 0.4475], ["O", "4a", 0.5045, 0.2835, 0.4829]], "relaxed_in": "r²SCAN", "starting_structure": "a calculated one from the Materials Project"}, "values": {"electronic_permittivity": 2.16, "refractive_index": 1.47, "principal_refractive_indices": [1.451, 1.457, 1.498], "birefringence": 0.047, "reflectance_below_the_gap": 0.036, "electronic_polarisability_Å3_per_formula_unit": 27.7, "electronic_permittivity_tensor": [[2.22, 0, 0.05], [0, 2.12, 0], [0.05, 0, 2.13]], "born_charges_e": [{"site": "K", "mean": 1.33, "tensor": [[1.33, -0.09, 0.01], [-0.06, 1.35, -0.06], [-0.02, -0.02, 1.31]]}, {"site": "B", "mean": 2.6, "tensor": [[2.61, 0.11, 0.37], [-0.18, 2.6, 0.87], [0, -0.82, 2.58]]}, {"site": "S1", "mean": 3.1, "tensor": [[3.16, -0.02, -0.01], [0.15, 2.68, 0.2], [-0.07, 0.48, 3.46]]}, {"site": "S2", "mean": 3.11, "tensor": [[3.01, -0.03, -0.1], [0.17, 3.52, 0.48], [-0.29, 0.18, 2.8]]}, {"site": "S3", "mean": 3.21, "tensor": [[3.62, -0.15, 0.49], [-0.5, 2.84, -0.03], [0.5, 0.3, 3.18]]}, {"site": "S4", "mean": 3.25, "tensor": [[3.56, -0.52, -0.03], [-0.5, 3.25, 0.26], [0.39, 0.04, 2.94]]}, {"site": "Cl1", "mean": -0.42, "tensor": [[-0.75, -0.5, -0.15], [-0.44, -0.36, -0.06], [-0.18, -0.08, -0.14]]}, {"site": "Cl2", "mean": -0.44, "tensor": [[-0.76, 0.2, -0.48], [0.22, -0.18, 0.14], [-0.44, 0.1, -0.37]]}, {"site": "Cl3", "mean": -0.48, "tensor": [[-0.67, 0.13, -0.44], [0.18, -0.17, 0.18], [-0.53, 0.17, -0.61]]}, {"site": "Cl4", "mean": -0.42, "tensor": [[-0.46, -0.39, 0.18], [-0.46, -0.63, 0.26], [0.24, 0.26, -0.18]]}, {"site": "O1", "mean": -1.47, "tensor": [[-1.24, 0.21, 0.64], [0.36, -1.08, -0.61], [0.93, -0.41, -2.1]]}, {"site": "O2", "mean": -1.55, "tensor": [[-1.8, -0.39, -1.2], [-0.24, -0.97, -0.34], [-1.04, -0.26, -1.88]]}, {"site": "O3", "mean": -1.09, "tensor": [[-0.95, 0.23, -0.36], [0.15, -1.09, 0.28], [-0.22, 0.29, -1.23]]}, {"site": "O4", "mean": -1.02, "tensor": [[-0.94, 0.32, -0.21], [0.16, -1.1, 0.22], [-0.13, 0.18, -1.0]]}, {"site": "O5", "mean": -1.09, "tensor": [[-1.25, 0.31, 0.47], [0.25, -0.96, -0.19], [0.44, -0.21, -1.05]]}, {"site": "O6", "mean": -1.08, "tensor": [[-1.34, -0.43, 0.35], [-0.36, -0.95, 0.2], [0.27, 0.2, -0.96]]}, {"site": "O7", "mean": -1.14, "tensor": [[-1.08, 0.13, 0.32], [0.22, -0.75, -0.22], [0.31, -0.11, -1.59]]}, {"site": "O8", "mean": -1.1, "tensor": [[-0.9, -0.11, -0.05], [-0.12, -1.45, 0.39], [-0.03, 0.25, -0.95]]}, {"site": "O9", "mean": -1.1, "tensor": [[-1.0, -0.05, 0.15], [-0.04, -0.96, 0.21], [0.11, 0.33, -1.34]]}, {"site": "O10", "mean": -1.55, "tensor": [[-1.62, 1.17, 0.37], [0.98, -2.01, -0.33], [0.32, -0.47, -1.03]]}, {"site": "O11", "mean": -1.49, "tensor": [[-1.36, -0.72, -0.21], [-1.08, -2.06, -0.31], [-0.32, -0.51, -1.05]]}, {"site": "O12", "mean": -1.16, "tensor": [[-1.17, -0.43, -0.12], [-0.38, -1.51, -0.11], [-0.24, -0.24, -0.79]]}]}, "ground_state": {"method": "r²SCAN", "program": "dft", "energy_above_hull_meV_per_atom": 5, "magnetic_order": "none"}, "run_times": {"this_property": ["HSE06 single point (44 atoms, 3 k-points): 23 s on 16 vCPUs (Intel Xeon).", "HSE06 DFPT permittivity and Born charges with their ground state (44 atoms, 3 k-points, further k-points of its own for the field's response): 55 s on 32 vCPUs (AMD EPYC).", "Together these used 35 vCPU-minutes."]}}